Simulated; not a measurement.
{"formula": "Bi2CuSbO6", "space_group": "P2_1/c", "property": "point defect", "of": {"defect": "interstitial H"}, "method": {"name": "r²SCAN supercell at one k-point, searched from several starting structures in PBEsol, corrected for its size, and set against HSE06's band edges", "program": "VASP 6.6.1, with our DFT code for the band edges and the permittivity, and pydefect 0.10.1 for the correction", "known_error": "Hydrogen's levels were 0.07 eV from measured ones on average in eight semiconductors; formation energies were 0.5 eV off for Schottky and Frenkel pairs, nearly all in halides, and a like calculation of neutral oxygen vacancies was 0.8 eV off."}, "notes": ["Charges from +1 to −1 were calculated, in a supercell of 80 atoms whose images lie 11.1 Å apart. There, at one mean-value k-point, away from Γ, VASP relaxed twelve defect structures with PBEsol, and then, with r²SCAN, the best at each charge that the defect held. A relaxation stops, often at its first step in the second functional, once it is predicted to gain under 4 meV more in the first or 8 meV in the second, and that gain is counted. One that runs out of steps may have up to 50 meV left. The size correction (after Kumagai and Oba) uses a static permittivity of 26 to 196 by axis.", "Only its likeliest places were calculated, so a lower one may have been missed. Only the nearest neighbours are listed, so longer bonds may be left out. In such a compound of Bi, HSE06's gap may be too wide as well as too narrow, and the levels' depths err with it. The edges' error also passes into the formation energies of charged states, and of those with a shallow or localised carrier.", "The remaining notes are on the crystal's structure and ground state.", "r²SCAN binds monovalent Cu in oxides too weakly against divalent Cu and the metal, by about 0.1 eV for each Cu atom in our test against measurement. So it makes Cu₂O unstable against CuO and Cu, though the real one is stable.", "r²SCAN puts Cu's and Ag's filled d levels too high, so such a compound's gap is typically 0.8 to 1.5 eV too narrow, and can close.", "With spin–orbit coupling a gap in r²SCAN is usually too narrow, so it needn't be nearer the real one than the gap without."], "values": {"host_band_gap_eV": 2.88, "stable_charges": [1, -1], "transition_levels": [{"charges": "+1/-1", "above_valence_band_eV": 2.11, "below_conduction_band_eV": 0.76}], "formation_energy_with_fermi_level_at_valence_band_top_eV": {"+1": -0.67, "-1": 3.55}, "formation_energy_with_fermi_level_in_mid_gap_eV": 0.77, "growth_for_these_energies": {"favours_the_defect": "most", "chemical_potentials_from_elements_at_0_K_eV": {"H": -0.78}, "in_equilibrium_with": ["the phases into which the crystal would decompose, in its place", "elemental Cu", "solid Bi₂CuO₄ from the Materials Project", "solid BiSbO₄ from the Materials Project", "solid H₂O from the Materials Project", "solid Bi₃SbO₇ from the Materials Project"]}}, "structure": {"cell": {"a": 5.828, "b": 6.482, "c": 9.003, "beta": 126.53}, "sites": [["Bi", "4e", 0.257, 0.0576, 0.756], ["Cu", "2a", 0, 0, 0], ["Sb", "2d", 0.5, 0, 0.5], ["O", "4e", 0.1549, 0.1194, 0.4582], ["O", "4e", 0.3316, 0.7179, 0.4405], ["O", "4e", 0.362, 0.0478, 0.2347]], "relaxed_in": "r²SCAN", "starting_structure": "a calculated one from the Alexandria database"}, "ground_state": {"method": "r²SCAN", "program": "our DFT code", "energy_above_hull_meV_per_atom": 99, "magnetic_order": "none"}, "notes_on_the_results": {"notes": ["Aligned by the mean electrostatic potential, HSE06's valence-band top lies 0.93 eV below r²SCAN's, and its conduction-band bottom 0.17 eV above r²SCAN's, whose gap is 1.78 eV with the supercell's settings. These values leave out spin–orbit coupling, which narrows the ground state's gap by 0.37 eV. Unless it is said below, a deep level stays put while those edges move, so its depth changes by that edge's shift.", "The level (+1/−1) takes more than one electron at once (negative U), and there the charge 0 lies 0.21 eV higher with its electron self-trapped (and its self-interaction taken out).", "At a charge of +1, it has 1 O at 1.00 Å. At a charge of −1, it has 1 Bi at 1.84 Å and 1 Cu at 1.92 Å.", "These energies put the crystal 99 meV per atom above its competing phases of other formulas, so it is taken as level with them, which narrows the chemical potentials' range or fixes them. From H₂ gas at 1000 K and 1 bar, whatever else that would form, H⁺ costs −0.74 eV with the Fermi level at the valence-band top.", "The following capture's numbers are only for information, and aren't settled, since one of its two states is never stable. At a charge of 0 the defect can capture a hole from the valence-band top, which frees 2.32 eV. The atoms then move, by 11.1 amu^½ Å in mass-weighted distance, and give 1.10 eV to phonons, so the emission peaks at 1.23 eV. Of that relaxation, 0.27 eV is the correction for the cell's size, mostly for the ions' polarisation beyond it. The motion and its forces are only those within the cell. By the forces that set off that motion, the phonons' mean energy is 32 meV, and so the Huang–Rhys factor is 34. That makes the band 0.44 eV wide at half its height in the cold, and 0.60 eV at 300 K. The two states' parabolas cross 0.34 eV up, which is the classical barrier to capture without light. Any error in HSE06's gap passes into these energies. This capture is at the level (+1/0), 2.32 eV above the valence-band top and 0.55 eV below the conduction-band bottom. That isn't among the levels above, since the state at a charge of 0 misses being stable by 0.21 eV where it comes nearest. In that state the electron traps itself. 48% of its orbital is on one Bi, with 16% on one Cu and 7% on one O nearby. The Bi's 5 bonds to O, of 2.24 to 2.66 Å, change by between −0.11 and +0.51 Å. The Bi moves 0.39 Å relative to those neighbours.", "With the Fermi level at the valence-band top, the formation energy is 1.65 eV at a charge of 0. By these runs that charge is never stable.", "H₂ and O₂ are taken as no richer than at 1000 K and 1 bar, and all else is at 0 K. Steam and hydrogen's other gaseous compounds are counted only as solids at 0 K, so in a crystal that hydrogen reduces easily the true formation energy is higher. With the Fermi level less than 0.67 eV above the valence-band top its energy is below zero, so it would form until it had pushed the Fermi level back. No growth is in equilibrium with so unstable a crystal. Its own atoms' chemical potentials are on average 0.10 eV higher than those that are used, and one element's may be many times that, which would shift the formation energies, but not the levels."]}, "run_times": {"this_property": ["Our DFT code, r²SCAN single point (20 atoms, 36 k-points): 15 s on 4 vCPUs (AMD EPYC).", "Our DFT code, HSE06 single point with band energies (20 atoms, 36 k-points, bands at 4 k-points): 81 s on 16 vCPUs (AMD EPYC).", "Our DFT code, r²SCAN single point with band energies (20 atoms, 80 k-points, bands at 4 k-points): 35 s on 4 vCPUs (Intel Xeon).", "Our DFT code, r²SCAN DFPT Γ-point phonons, permittivity and Born charges with their ground state (20 atoms, 54 k-points, further k-points of its own for the field's response): 2.1 min on 16 vCPUs (Intel Xeon).", "Our DFT code, r²SCAN DFPT Γ-point phonons with their ground state (20 atoms, 224 k-points): 2.3 min on 16 vCPUs (AMD EPYC).", "pydefect, finite-size charge corrections, 19 runs: 2 to 3 s each on 4 vCPUs, summing to 49 s.", "Its runs, timed or not, include those on the perfect crystal, and any on an element, but not those behind its hull of competing phases."]}}